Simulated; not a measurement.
{"material": "amorphous Nb₀.₆Si₀.₄O₂.₃ on 4H-SiC", "family": "amorphous insulators on GaN and silicon carbide", "design": {"channel": "4H-SiC", "host": "Nb", "guest": "Si", "share": 0.4, "nitrogen": 0}, "what": "one cell of amorphous Nb₀.₆Si₀.₄O₂.₃", "formula": "Nb18O69Si12", "method": "Quenched from the melt with the learned potential PET-MAD, which also gave the vibrations, and relaxed with its cell in r²SCAN (our DFT code). The gap with vibrations is from one snapshot, so its difference from the gap at rest is noisy. A gap is at Γ. It passes over one filled level for every 20 anions, and up to as many empty ones that are spread over fewer than ten atoms. The number of empty levels that are passed over is 0 in r²SCAN, 0 in HSE06, and in dielectric-dependent PBE0 0 at rest and 3 in the snapshot. So those four gaps may not all end on the same level. With no empty level passed over in each, and the same filled ones, the gaps would be 3.59, 4.64, 5.71 and 5.29 eV. Our DFT code is version 0.2.0, and VASP is version 6.6.1, in our patched build r10. PET-MAD gives forces in two ways, as the gradient of its energy and by a quicker direct prediction, which needn't agree with it. This cell was quenched with the gradient, and the glasses in the method's own check against measurements with the direct forces. The optical permittivity is from r²SCAN in VASP.", "check_against_measurements": {"summary": "Barriers for holes were compared with 18 photoemission values from three groups, mostly of simple oxides on GaN. A change of insulator within one group's values was 0.63 eV off, against 1.03 eV for predicting no change, but among the metal oxides alone it was hardly better than predicting no change. Barriers for electrons failed the same check (1.6 eV off, no better than no change), and oxynitrides, the interface's own dipole and the other properties are unchecked.", "properties": {"barrier for holes": {"bar": "missed, with an error in a change of 0.63 eV, where 0.5 was allowed and predicting no change gives 1.03", "least_change_taken_as_resolved": "0.65 eV"}}, "failed": {"barrier for electrons": "an error in a change of 1.63 eV, against a bar of 0.50 and 1.60 for predicting no change"}}, "known_limit": "Against 12 measured cases on GaN and SiC, ten of this method's conduction edges were within about 0.8 eV, as often high as low. MgO's was about 3 eV too low, and that of an oxide of Al and Ti 1.5 eV too high. So a change in the barrier for electrons between insulators was no better than predicting none.", "caveats": ["By our own rule, a cell is partly crystallised if its cations' strongest Bragg peak is over half a perfect crystal's. Glassy ones have 0.15 to 0.4 of it, and some lie between.", "The hybrid's gaps of these glasses can miss those of real films by about 2 eV either way. Silica's is 9.9 eV against a measured 8.9 (Afanas'ev and Stesmans, 2000), and MgO's barriers on GaN are 2.3 eV for holes and 0.1 for electrons, against a measured 1.2 and 2.8 (Supardan and colleagues, 2019)."], "quench_ps": 13.8, "partly_crystallised": false, "density_g_cm3": 3.41, "optical_permittivity_zz": 3.53, "gap_ev": {"r2scan": 3.588, "hse06": 4.639, "dielectric_dependent_pbe0": 5.713, "dielectric_dependent_pbe0_with_vibrations": 5.523}, "cations": {"Nb": {"anions_around": 5.333, "median_bond_angstrom": 1.94}, "Si": {"anions_around": 4.083, "median_bond_angstrom": 1.624}}, "largest_force_left_ev_angstrom": 0.111, "structure_from_learned_potential": {"lattice_angstrom": [[11.548, 0.0, 0.0], [0.0, 11.548, 0.0], [0.0, 0.0, 11.548]], "sites_fractional": [["O", 0.3324, 0.709, 0.68], ["O", 0.4483, 0.7871, 0.1914], ["O", 0.0707, 0.1928, 0.7991], ["Nb", 0.5441, 0.2366, 0.9563], ["Nb", 0.2361, 0.225, 0.3455], ["O", 0.7627, 0.833, 0.2547], ["Si", 0.9532, 0.2807, 0.3534], ["Nb", 0.7749, 0.1558, 0.1702], ["O", 0.2145, 0.5216, 0.4039], ["O", 0.2794, 0.1484, 0.7228], ["Si", 0.3149, 0.8207, 0.1516], ["O", 0.3564, 0.7202, 0.401], ["O", 0.6614, 0.5349, 0.0698], ["Nb", 0.3527, 0.0862, 0.0712], ["O", 0.0804, 0.2368, 0.3968], ["O", 0.8375, 0.0712, 0.0675], ["O", 0.8593, 0.2942, 0.4552], ["O", 0.3406, 0.3367, 0.4084], ["O", 0.6813, 0.1966, 0.5759], ["O", 0.2698, 0.7064, 0.0845], ["Nb", 0.3142, 0.0365, 0.603], ["Si", 0.2779, 0.5793, 0.6805], ["O", 0.7557, 0.4048, 0.6261], ["O", 0.9076, 0.3564, 0.8413], ["O", 0.0904, 0.5923, 0.2137], ["O", 0.9812, 0.4043, 0.2876], ["O", 0.9878, 0.5315, 0.4968], ["O", 0.2776, 0.9149, 0.4895], ["Nb", 0.5919, 0.9191, 0.2276], ["O", 0.3082, 0.9268, 0.0634], ["Si", 0.7956, 0.2797, 0.5787], ["O", 0.4836, 0.0576, 0.9681], ["Nb", 0.7369, 0.5651, 0.6658], ["O", 0.1967, 0.3419, 0.2212], ["Nb", 0.5987, 0.556, 0.9137], ["Si", 0.34, 0.469, 0.4532], ["Si", 0.2063, 0.193, 0.8366], ["O", 0.6654, 0.2248, 0.0525], ["O", 0.6452, 0.6027, 0.2855], ["Nb", 0.0756, 0.5983, 0.3757], ["O", 0.0866, 0.506, 0.8612], ["O", 0.446, 0.5921, 0.9756], ["Si", 0.2531, 0.8141, 0.3983], ["Si", 0.979, 0.2843, 0.7457], ["Nb", 0.4828, 0.6547, 0.311], ["Si", 0.023, 0.5144, 0.6341], ["O", 0.7525, 0.9874, 0.6228], ["O", 0.0227, 0.9085, 0.9702], ["O", 0.6214, 0.8962, 0.0712], ["O", 0.8553, 0.8006, 0.4814], ["O", 0.6852, 0.054, 0.2633], ["O", 0.2588, 0.9244, 0.7117], ["O", 0.6305, 0.9577, 0.8014], ["O", 0.2406, 0.119, 0.9516], ["O", 0.7505, 0.3554, 0.2202], ["O", 0.5517, 0.3912, 0.9082], ["Si", 0.3446, 0.5884, 0.0699], ["Nb", 0.7552, 0.7243, 0.3646], ["O", 0.9504, 0.6741, 0.9224], ["O", 0.2995, 0.5283, 0.8081], ["Si", 0.2132, 0.4582, 0.8921], ["O", 0.7102, 0.6206, 0.5218], ["O", 0.9144, 0.5653, 0.7059], ["O", 0.3364, 0.4895, 0.5908], ["O", 0.2419, 0.3246, 0.8679], ["O", 0.5815, 0.7968, 0.3611], ["O", 0.9109, 0.187, 0.261], ["O", 0.2677, 0.1351, 0.4834], ["O", 0.2438, 0.4922, 0.0302], ["O", 0.0446, 0.3773, 0.6592], ["O", 0.2755, 0.129, 0.2242], ["O", 0.4105, 0.84, 0.856], ["O", 0.891, 0.5149, 0.0826], ["O", 0.8623, 0.6132, 0.3054], ["O", 0.4022, 0.5629, 0.1958], ["O", 0.9736, 0.8651, 0.7203], ["O", 0.1919, 0.7613, 0.8507], ["Nb", 0.8372, 0.8512, 0.6343], ["Nb", 0.5571, 0.879, 0.9173], ["O", 0.5843, 0.1811, 0.7958], ["O", 0.767, 0.5345, 0.8711], ["O", 0.1414, 0.5894, 0.6467], ["O", 0.7567, 0.742, 0.7084], ["Nb", 0.6208, 0.0814, 0.6773], ["O", 0.6143, 0.7309, 0.9089], ["Nb", 0.9255, 0.5043, 0.9178], ["Nb", 0.0323, 0.8024, 0.8684], ["O", 0.4174, 0.2451, 0.0575], ["Nb", 0.0859, 0.4328, 0.1561], ["O", 0.1279, 0.7444, 0.4209], ["O", 0.8851, 0.2151, 0.6669], ["O", 0.4783, 0.0378, 0.6088], ["O", 0.0364, 0.3724, 0.0234], ["Nb", 0.7652, 0.5063, 0.1911], ["O", 0.4599, 0.5263, 0.4105], ["O", 0.2406, 0.8567, 0.265], ["O", 0.4697, 0.0167, 0.203], ["Si", 0.3, 0.8076, 0.776], ["O", 0.5934, 0.5621, 0.7425]]}, "structure_after_r2scan": {"lattice_angstrom": [[11.366, 0.35, -0.271], [0.35, 11.595, -0.007], [-0.271, -0.007, 11.519]], "sites_fractional": [["O", 0.3492, 0.7021, 0.6786], ["O", 0.4478, 0.7833, 0.1946], ["O", 0.0799, 0.1867, 0.7937], ["Nb", 0.5311, 0.2555, 0.951], ["Nb", 0.2093, 0.2295, 0.3537], ["O", 0.7619, 0.8472, 0.2822], ["Si", 0.9183, 0.2801, 0.3458], ["Nb", 0.7628, 0.1329, 0.1519], ["O", 0.2201, 0.5261, 0.4009], ["O", 0.2918, 0.1265, 0.734], ["Si", 0.3104, 0.8213, 0.1495], ["O", 0.366, 0.706, 0.3927], ["O", 0.6542, 0.5474, 0.0629], ["Nb", 0.3511, 0.0868, 0.0937], ["O", 0.0492, 0.2477, 0.4025], ["O", 0.8301, 0.0282, 0.0706], ["O", 0.8192, 0.2853, 0.4417], ["O", 0.3279, 0.3264, 0.4102], ["O", 0.6656, 0.2127, 0.5908], ["O", 0.2626, 0.7075, 0.0843], ["Nb", 0.3094, 0.028, 0.5989], ["Si", 0.303, 0.5725, 0.6713], ["O", 0.7579, 0.4132, 0.6234], ["O", 0.9209, 0.3564, 0.8323], ["O", 0.0826, 0.5838, 0.2255], ["O", 0.9147, 0.4078, 0.2796], ["O", 0.001, 0.5361, 0.5129], ["O", 0.3067, 0.9111, 0.4768], ["Nb", 0.5922, 0.9061, 0.2329], ["O", 0.3076, 0.9284, 0.063], ["Si", 0.7836, 0.2834, 0.5755], ["O", 0.4802, 0.0442, 0.9786], ["Nb", 0.7404, 0.5701, 0.6728], ["O", 0.1464, 0.342, 0.2343], ["Nb", 0.5962, 0.5867, 0.9059], ["Si", 0.3469, 0.4618, 0.4419], ["Si", 0.217, 0.1841, 0.8394], ["O", 0.6745, 0.208, 0.0154], ["O", 0.6735, 0.5915, 0.2948], ["Nb", 0.0728, 0.6135, 0.3963], ["O", 0.1019, 0.4984, 0.8208], ["O", 0.4409, 0.6282, 0.9563], ["Si", 0.2631, 0.8095, 0.3947], ["Si", 0.9878, 0.2818, 0.7335], ["Nb", 0.4937, 0.6424, 0.3052], ["Si", 0.0466, 0.5116, 0.6568], ["O", 0.7484, 0.9998, 0.6369], ["O", 0.0549, 0.8875, 0.0134], ["O", 0.617, 0.8793, 0.0804], ["O", 0.8569, 0.809, 0.5114], ["O", 0.6706, 0.0528, 0.2506], ["O", 0.2369, 0.9122, 0.6848], ["O", 0.6377, 0.9775, 0.8148], ["O", 0.2393, 0.1197, 0.9626], ["O", 0.697, 0.3429, 0.1958], ["O", 0.543, 0.4057, 0.9198], ["Si", 0.351, 0.5971, 0.0534], ["Nb", 0.7699, 0.7274, 0.3867], ["O", 0.9807, 0.6592, 0.9436], ["O", 0.3239, 0.5075, 0.7932], ["Si", 0.2321, 0.4515, 0.8766], ["O", 0.7198, 0.6321, 0.526], ["O", 0.9245, 0.5655, 0.717], ["O", 0.3664, 0.4883, 0.5786], ["O", 0.2591, 0.314, 0.8629], ["O", 0.586, 0.7805, 0.3626], ["O", 0.8933, 0.1875, 0.2451], ["O", 0.2346, 0.1303, 0.4927], ["O", 0.2709, 0.495, 0.0067], ["O", 0.0539, 0.3695, 0.651], ["O", 0.258, 0.1354, 0.2339], ["O", 0.4171, 0.8624, 0.8265], ["O", 0.8775, 0.489, 0.0761], ["O", 0.9053, 0.651, 0.3359], ["O", 0.4269, 0.5639, 0.1737], ["O", 0.9672, 0.8662, 0.7667], ["O", 0.21, 0.7621, 0.8483], ["Nb", 0.8353, 0.8599, 0.6623], ["Nb", 0.5502, 0.9052, 0.9176], ["O", 0.5427, 0.1909, 0.7937], ["O", 0.7704, 0.5443, 0.8652], ["O", 0.1624, 0.5872, 0.6379], ["O", 0.7521, 0.7478, 0.716], ["Nb", 0.609, 0.094, 0.6824], ["O", 0.6194, 0.7425, 0.9068], ["Nb", 0.9367, 0.5049, 0.9041], ["Nb", 0.0539, 0.7943, 0.8999], ["O", 0.4205, 0.2356, 0.0674], ["Nb", 0.0385, 0.4467, 0.1625], ["O", 0.1396, 0.7544, 0.4337], ["O", 0.8896, 0.218, 0.6542], ["O", 0.4787, 0.0386, 0.6018], ["O", 0.0646, 0.4193, 0.0085], ["Nb", 0.7469, 0.4815, 0.184], ["O", 0.466, 0.5033, 0.3865], ["O", 0.2353, 0.853, 0.2623], ["O", 0.4596, 0.0142, 0.2143], ["Si", 0.3033, 0.8079, 0.7612], ["O", 0.5908, 0.5705, 0.7343]]}, "run_times": ["r²SCAN and HSE06 on the channel's crystal in our DFT code (8 atoms): 8 s on 16 vCPUs (Intel Xeon).", "melt and quench of the insulator on the channel with PET-MAD, 10 runs (279 atoms): 1,383 to 2,145 s each on 16 vCPUs (AMD EPYC).", "r²SCAN relaxation of the stack in our DFT code, 10 runs (375 atoms): 219 to 672 s each on 16 vCPUs (AMD EPYC, Intel Xeon).", "melt, quench and vibrations of the glass with PET-MAD, on its energy's gradient, 6 runs (99 atoms): 3,130 to 3,443 s each on 4 vCPUs (AMD EPYC).", "r²SCAN relaxation of the glass in our DFT code, 6 runs (99 atoms): 164 to 548 s each on 16 vCPUs (AMD EPYC, Intel Xeon).", "levels of the glass in our DFT code, once with HSE06 and twice with dielectric-dependent PBE0, 6 runs (99 atoms): 202 to 544 s each on 16 vCPUs (AMD EPYC, Intel Xeon)."]}